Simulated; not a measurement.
{"formula": "La4Sn5Ge2", "space_group": "P2/m", "property": "band gap", "method": {"name": "HSE06, without phonons or spin–orbit coupling", "program": "dft", "known_error": "In our tests HSE06 closed several narrow gaps, of up to 0.3 eV, and an optical one of 0.75 eV. A zero can also be false where the real crystal has a lower symmetry."}, "structure": {"cell": {"a": 7.693, "b": 4.556, "c": 8.988, "beta": 93.37}, "sites": [["La", "2m", 0.2637, 0, 0.6028], ["La", "2m", 0.2778, 0, 0.1382], ["Sn", "1b", 0, 0.5, 0], ["Sn", "2n", 0.0487, 0.5, 0.3419], ["Sn", "2n", 0.366, 0.5, 0.8703], ["Ge", "2n", 0.4114, 0.5, 0.3763]], "relaxed_in": "r²SCAN", "starting_structure": "a calculated one from the Alexandria database"}, "values": {"band_gap_eV": 0.0, "band_gap_with_spin_orbit_eV": null}, "ground_state": {"method": "r²SCAN", "program": "dft", "energy_above_hull_meV_per_atom": 10, "band_gap_eV": 0.0, "band_gap_with_spin_orbit_eV": 0.0, "magnetic_order": "none"}, "notes_on_the_results": {"notes": ["HSE06 with spin–orbit coupling wasn't run, since so plain a metal would have no gap with it either."]}, "run_times": {"this_property": ["HSE06 single point with band energies (11 atoms, 54 k-points, bands at 14 k-points): 44 s on 16 vCPUs (AMD EPYC)."]}}